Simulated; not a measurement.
{"formula": "Cu2HgO4", "space_group": "I4_1/amd", "property": "elastic stiffness", "method": {"name": "r²SCAN, from the stresses under strains of about 1% with the atoms relaxed, at 0 K", "program": "dft", "known_error": "In our tests of r²SCAN on semiconductors and insulators without moments, the bulk modulus was typically 6% from the measured one (167 crystals), and the shear modulus 4%, mostly too high (57)."}, "notes": ["The constants are the independent ones, in Voigt's notation, with x along a and y in the plane of a and b.", "The first three moduli are a polycrystal's, as Hill's means of Reuss's and Voigt's bounds, and they give the sound speeds and the Debye temperature. The hydrostatic bulk modulus is a single crystal's, in the limit of zero pressure. The minimum conductivity is Cahill's estimate of what vibrations alone would carry in the same solid fully disordered, at high temperature, and isn't the crystal's.", "An elastically stable crystal can still have unstable vibrations.", "The values leave out spin–orbit coupling.", "The remaining notes are on the crystal's structure and ground state.", "r²SCAN binds monovalent Cu in oxides too weakly against divalent Cu and the metal, by about 0.1 eV for each Cu atom in our test against measurement. So it makes Cu₂O unstable against CuO and Cu, though the real one is stable.", "In our tests on oxides and fluorides of Cu or Ag that is beyond divalent, the gap in r²SCAN was typically 45 to 65% narrower than HSE06's, which may itself be too wide."], "caution": "Some of these results are doubtful; see the notes after them.", "structure": {"origin_choice": 2, "cell": {"a": 5.452, "c": 11.724}, "sites": [["Cu", "8c", 0, 0, 0], ["Hg", "4b", 0, 0.25, 0.375], ["O", "16h", 0, 0.0283, 0.7651]], "relaxed_in": "r²SCAN", "starting_structure": "a guess, made by putting other elements into another crystal's structure, and relaxing or resizing it with learned potentials"}, "values": {"bulk_modulus_GPa": 66.2, "shear_modulus_GPa": 16.2, "young_modulus_GPa": 45.0, "poisson_ratio": 0.39, "elastically_stable": true, "elastic_constants_GPa": {"C11": 176, "C12": 36.8, "C13": 40.4, "C33": 67.5, "C44": 16.6, "C66": 1.3}, "density_g_per_cm3": 7.47, "hydrostatic_bulk_modulus_GPa": 59.6, "bulk_modulus_bounds_GPa": [59.6, 72.8], "shear_modulus_bounds_GPa": [5.4, 27.1], "universal_anisotropy_index": 20, "bulk_over_shear_modulus": 4.08, "young_moduli_along_x_y_z_GPa": [151, 151, 52.2], "linear_compressibilities_along_x_y_z_per_TPa": [2.44, 2.44, 11.9], "longitudinal_sound_speed_km_per_s": 3.43, "transverse_sound_speed_km_per_s": 1.47, "mean_sound_speed_km_per_s": 1.67, "debye_temperature_K": 214, "minimum_lattice_thermal_conductivity_W_per_m_K": 0.66}, "ground_state": {"method": "r²SCAN", "program": "dft", "energy_above_hull_meV_per_atom": 40, "magnetic_order": "none"}, "notes_on_the_results": {"notes": ["The crystal is so anisotropic that its polycrystal's shear modulus, and what follows from that, is only a rough guide. The stiffness against the strain ε₆ is so near zero that a small error could make the crystal unstable.", "With so soft a strain, the shear modulus, and all that follows from that, is rough.", "The remaining notes are on the crystal's structure and ground state.", "Another structure of this formula, one built by analogy with a form of Cu₂CdO₄, in space group I4_1/a, lies 40 meV per atom below the crystal."]}, "run_times": {"this_property": ["r²SCAN relaxation in a fixed cell for the elastic constants, 5 runs (14 atoms, 288 k-points): from 9 s (3 steps) to 23 s (5 steps) on 16 vCPUs (AMD EPYC), summing to 80 s.", "r²SCAN single point for the elastic constants (14 atoms, 288 k-points): 13 s on 4 vCPUs (AMD EPYC).", "Together these used 22 vCPU-minutes."]}}